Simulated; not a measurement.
{"guest": "Pd", "face": "Mo₃Si(110)", "about": "Pd in place of Si, from the face inwards. That bears on whether it gathers at the face of a growing film of Mo3Si, or is buried in it. The face was cut from the crystal with a = 4.89 Å, with Si outermost.", "method": "Plane-wave PAW DFT in VASP 6.6.1, with its usual datasets at 450 eV. rev-vdW-DF2 made the structures, from the proposals of the learned potential PET-MAD. RPBE, BEEF-vdW and r²SCAN+rVV10 are single points on those, with all lengths scaled to each one's own lattice. The face is an ideal one, in a small cell with no other defect, and energies are electronic unless they say otherwise. The slab is Mo36Si16, 10.1 Å thick with its lowest 16 atoms held, in a cell of 0.68 nm² by 23.9 Å. Its k-mesh is 3×3 for structures and 4×4 shifted for energies, which are extrapolated from a Gaussian smearing of 0.2 eV, and have a dipole correction. The slab's runs have no spin, and each state was tested for a magnet from one start in rev-vdW-DF2. Against rev-vdW-DF2's, lengths are +0.8% in RPBE, +0.4% in BEEF-vdW, -0.2% in r²SCAN+rVV10. The guest is counted from solid Pd, and the atom that it replaces from solid Si, which needn't be in equilibrium with this compound.", "search": "One Si atom was replaced in each of 2 of its planes. At each site, PET-MAD relaxed 32 starts up to 1.5 Å off the site, and DFT the lowest one or two that stayed within 2.4 Å of it and left the other atoms on theirs. Any structure in which whole planes of the film had slid was set aside, even if lower, since these values are for the unfaulted film. The guest may be lower between the atoms, on top of the face, or where a neighbour has filled the site, none of which is sought here, and nor is any barrier.", "known_errors": ["Our check against measurements, mostly quoted ones, had only lone atoms in pure metals, with no halogen and only two on a lattice site. It added the interstitials' zero-point energies. For the deepest H's energy against the enthalpy of solution in the bulk, in 14 cases (H), rev-vdW-DF2 was off by a mean 0.11 eV (24% of their mean size), and by 21% in the changes between them, which met our mark. The first figure is 42% in RPBE, 52% in BEEF-vdW and 23% in r²SCAN+rVV10. For the face's state against the deepest, beside the enthalpy of segregation, in 15 cases (C, S, Si and H), rev-vdW-DF2 was off by a mean 0.29 eV (23% of their mean size), and by 56% in the changes between them, which missed our mark. The first figure is 25% in RPBE, 25% in BEEF-vdW and 30% in r²SCAN+rVV10. Those on a lattice site were off by 0.70 eV (50%) and 0.75 eV (79%), against measurements that we had marked beforehand as weak.", "In random samples, the differences between a case's states and tops moved by a mean 0.01 eV (1% of their mean size) and at most 0.10 eV, in 174 cases, with two more k-points each way in rev-vdW-DF2. Lone atoms' formation energies then moved by a mean 0.01 eV (1% of their mean size) and at most 0.14 eV, in 171 cases. The Bader charges' grid wasn't tested.", "Our DFT code, a second code with its own datasets, differed on the energies between states and tops by a mean 0.02 eV (1% of their mean size) and at most 0.14 eV, in 122 cases, and in r²SCAN+rVV10 by a mean 0.02 eV (1% of their mean size) and at most 0.15 eV, in 122 cases. It didn't repeat the formation energies.", "On lattice sites, a larger slab moved those differences in rev-vdW-DF2 by a mean 0.11 eV (13% of their mean size) and at most 0.53 eV, in 18 cases, and the formation energies by a mean 0.09 eV (5% of their mean size) and at most 0.59 eV, in 20 cases.", "Between the atoms, a larger slab moved those differences in rev-vdW-DF2 by a mean 0.08 eV (4% of their mean size) and at most 0.37 eV, in 9 cases, and the formation energies by a mean 0.05 eV (4% of their mean size) and at most 0.20 eV, in 9 cases.", "With three times the starts, on the same potential, 1 of 119 states and 1 of 15 tops were new or over 0.05 eV lower."], "sites": [{"site_under_the_outermost_atoms_Å": 0.0, "the_guest_lies": "in the site", "formation_energy_eV": {"rev-vdW-DF2": 1.35, "RPBE": 1.19, "BEEF-vdW": 1.19, "r²SCAN+rVV10": 1.57, "range": "0.38 eV, 29% of their mean size", "signs": "agree"}, "energy_over_that_at_3.2_Å_eV": {"rev-vdW-DF2": 0.06, "RPBE": -0.19, "BEEF-vdW": -0.32, "r²SCAN+rVV10": 0.07, "range": "0.39 eV, 244% of their mean size", "signs": "differ"}, "in_rev-vdW-DF2": {"move_off_the_site_Å": 0.34, "height_over_the_clean_face's_outermost_atoms_Å": 0.31, "nearest_neighbours_Å": {"Mo": [2.74, 2.74, 2.74, 2.83, 2.83, 2.98]}, "bader_charge_e": -0.56, "largest_move_of_a_film_atom_Å": 0.13, "it_and_its_neighbours_Å": "Pd 0.00 0.00 0.31; Mo 2.10 1.49 -0.63; Mo -0.70 -2.48 -0.63; Mo 0.79 -0.56 -2.25; Mo -0.67 1.99 -1.58; Mo -2.10 -0.03 -1.58; Mo 2.31 -1.64 -0.63"}}, {"site_under_the_outermost_atoms_Å": 3.2, "the_guest_lies": "in the site", "formation_energy_eV": {"rev-vdW-DF2": 1.29, "RPBE": 1.38, "BEEF-vdW": 1.51, "r²SCAN+rVV10": 1.51, "range": "0.22 eV, 15% of their mean size", "signs": "agree"}, "in_rev-vdW-DF2": {"move_off_the_site_Å": 0.03, "height_over_the_clean_face's_outermost_atoms_Å": -3.21, "nearest_neighbours_Å": {"Mo": [2.68, 2.74, 2.74, 2.76, 2.76, 2.77, 2.77, 2.78, 2.78, 2.79, 2.79, 2.79]}, "bader_charge_e": -0.87, "largest_move_of_a_film_atom_Å": 0.06, "it_and_its_neighbours_Å": "Pd 0.00 0.00 -3.21; Mo -2.08 1.47 -2.36; Mo 2.13 0.01 -1.47; Mo 0.70 -2.01 -1.47; Mo -0.73 -2.51 -4.10; Mo 2.13 1.52 -4.10; Mo 2.14 -1.51 -4.10; Mo 0.72 -0.51 -5.84; Mo 0.61 2.57 -2.35; Mo -2.22 -1.43 -2.35; Mo -0.64 0.45 -0.53; Mo -2.16 0.01 -4.99; Mo -0.73 2.03 -4.99"}}], "run_times": ["rev-vdW-DF2 single points on a crystal at several volumes in VASP, 3 runs (1 to 8 atoms): 374 to 710 s each on 16 vCPUs (AMD EPYC).", "RPBE single points on a crystal at several volumes in VASP, 3 runs (1 to 8 atoms): 23 to 120 s each on 16 vCPUs (AMD EPYC).", "BEEF-vdW single points on a crystal at several volumes in VASP, 3 runs (1 to 8 atoms): 225 to 517 s each on 16 vCPUs (AMD EPYC, Intel Xeon).", "r²SCAN+rVV10 single points on a crystal at several volumes in VASP, 3 runs (1 to 8 atoms): 84 to 455 s each on 16 vCPUs (AMD EPYC).", "a search with the learned potential PET-MAD, 3 runs (52 atoms): 29 to 44 s each on 16 vCPUs (AMD EPYC, Intel Xeon).", "rev-vdW-DF2 relaxation of a slab in VASP, with the learned potential PET-MAD choosing the steps, 4 runs (52 atoms): 652 to 1,158 s each on 16 vCPUs (AMD EPYC, Intel Xeon).", "rev-vdW-DF2 single point on a slab in VASP, with Bader's charges by critic2, 3 runs (52 atoms): 683 to 868 s each on 16 vCPUs (AMD EPYC).", "RPBE, BEEF-vdW and r²SCAN+rVV10 single points on a slab in VASP, 3 runs (52 atoms): 2,684 to 4,327 s each on 16 vCPUs (AMD EPYC, Intel Xeon).", "rev-vdW-DF2 test for spin in VASP, 3 runs (52 atoms): 1,137 to 1,918 s each on 16 vCPUs (AMD EPYC)."]}